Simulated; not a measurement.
{"formula": "C13H13BrN2O3", "space_group": "P-1", "property": "relaxed structure and formation energy", "method": {"name": "r²SCAN+rVV10", "program": "dft", "known_error": "On molecular and organic crystals with hydrogen in our tests, none with a Hubbard U, it put 14 formation energies 0.1 eV per atom below their measured enthalpies, and made volumes 5% too small, on average. Its competing phases and elements may have used any of our builds. Put on one zero, their energies agreed within 0.13 meV per atom in nine of ten, but about one magnetic run in fifty ended in another state."}, "notes": ["The hull is built from a list of measured and predicted phases of these elements, in the same method. Most of those were relaxed by a learned potential and then loosely by DFT, which in a few left the potential's cell as it was.", "The formation energy leaves out zero-point energy, which matters with so much hydrogen, and in our tests those of compounds rich in N–H bonds lay 0.06 to 0.19 eV per atom below their measured enthalpies.", "The cohesive energy is relative to free atoms, and not to free molecules.", "An organic compound can lie far above the hull and still keep, since its bonds change only over high barriers.", "The groups are judged by their atoms' distances, and leave out bonds to metals.", "A label such as C1 counts that element's sites, in the structure's order.", "The formation energy is relative to graphite, H₂ molecules, O₂ molecules, N₂ molecules and solid Br₂.", "Our list of phases has no other structure of this formula, so none was compared.", "In a crystal of molecules, the gap in r²SCAN+rVV10 was typically 35 to 45% narrower than by G₀W₀ in our tests."], "structure": {"cell": {"a": 8.25, "b": 8.645, "c": 10.041, "alpha": 100.05, "beta": 106.03, "gamma": 109.21}, "sites": [["C", "2i", 0.0245, 0.3118, 0.1073], ["C", "2i", 0.1315, 0.6415, 0.9305], ["C", "2i", 0.1863, 0.5502, 0.832], ["C", "2i", 0.191, 0.4213, 0.6098], ["C", "2i", 0.1978, 0.1781, 0.022], ["C", "2i", 0.2258, 0.09, 0.4237], ["C", "2i", 0.2272, 0.0004, 0.526], ["C", "2i", 0.2608, 0.6724, 0.0667], ["C", "2i", 0.2747, 0.7617, 0.2129], ["C", "2i", 0.3828, 0.2294, 0.4415], ["C", "2i", 0.3869, 0.0525, 0.6455], ["C", "2i", 0.4526, 0.8094, 0.3344], ["C", "2i", 0.4586, 0.7217, 0.4388], ["H", "2i", 0.1011, 0.0524, 0.3308], ["H", "2i", 0.1096, 0.3894, 0.4957], ["H", "2i", 0.1063, 0.8913, 0.5137], ["H", "2i", 0.162, 0.681, 0.2395], ["H", "2i", 0.1766, 0.0869, 0.0846], ["H", "2i", 0.1986, 0.3073, 0.639], ["H", "2i", 0.1976, 0.1173, 0.9175], ["H", "2i", 0.2496, 0.8767, 0.2052], ["H", "2i", 0.3282, 0.2872, 0.0826], ["H", "2i", 0.3303, 0.5141, 0.6345], ["H", "2i", 0.3346, 0.6138, 0.4238], ["H", "2i", 0.3789, 0.2995, 0.3621], ["H", "2i", 0.4876, 0.5967, 0.114], ["O", "2i", 0.048, 0.2325, 0.99], ["O", "2i", 0.1006, 0.4948, 0.689], ["O", "2i", 0.1263, 0.3399, 0.2306], ["N", "2i", 0.3348, 0.5263, 0.8993], ["N", "2i", 0.3763, 0.6026, 0.0427], ["Br", "2i", 0.3834, 0.9266, 0.7836]], "relaxed_in": "r²SCAN+rVV10", "before_relaxation": {"source": "a measured one from the Crystallography Open Database", "space_group": "P-1", "cell": {"a": 8.296, "b": 8.793, "c": 10.13, "alpha": 100.06, "beta": 106.02, "gamma": 108.47}, "sites": [["C", "2i", 0.024, 0.3091, 0.1061], ["C", "2i", 0.1326, 0.6444, 0.9315], ["C", "2i", 0.188, 0.5548, 0.8342], ["C", "2i", 0.1895, 0.4253, 0.6123], ["C", "2i", 0.1968, 0.1776, 0.0187], ["C", "2i", 0.2299, 0.0909, 0.4307], ["C", "2i", 0.2342, 0.0039, 0.5329], ["C", "2i", 0.2597, 0.6732, 0.0656], ["C", "2i", 0.273, 0.7601, 0.2117], ["C", "2i", 0.3812, 0.2269, 0.4466], ["C", "2i", 0.3928, 0.056, 0.6508], ["C", "2i", 0.4517, 0.8089, 0.3313], ["C", "2i", 0.461, 0.7237, 0.4356], ["H", "2i", 0.1222, 0.0565, 0.3495], ["H", "2i", 0.1221, 0.3964, 0.5093], ["H", "2i", 0.1301, 0.9101, 0.5222], ["H", "2i", 0.1756, 0.686, 0.2369], ["H", "2i", 0.1801, 0.0974, 0.0747], ["H", "2i", 0.1922, 0.3237, 0.6383], ["H", "2i", 0.2036, 0.1246, 0.9279], ["H", "2i", 0.2488, 0.8626, 0.2067], ["H", "2i", 0.3098, 0.2755, 0.073], ["H", "2i", 0.3141, 0.5042, 0.6352], ["H", "2i", 0.3572, 0.6302, 0.4257], ["H", "2i", 0.3773, 0.2867, 0.377], ["H", "2i", 0.467, 0.597, 0.104], ["O", "2i", 0.045, 0.2297, 0.9896], ["O", "2i", 0.1019, 0.5012, 0.6915], ["O", "2i", 0.126, 0.3381, 0.2267], ["N", "2i", 0.3351, 0.5294, 0.8993], ["N", "2i", 0.3755, 0.6041, 0.0424], ["Br", "2i", 0.3948, 0.9342, 0.7884]]}}, "values": {"formation_energy_eV_per_atom": -0.187, "energy_above_hull_meV_per_atom": 273, "cohesive_energy_eV_per_atom": 4.88, "band_gap_eV": 4.12, "gap_is_direct": true, "least_direct_gap_eV": 4.12, "density_g_per_cm3": 1.74, "volume_Å3_per_atom": 9.71, "magnetic_order": "none", "covalent_groups_of_non_metals_per_formula_unit": {"C13H13BrN2O3": 1}, "dimensions_of_bonding": 0, "is_polar": false, "nearest_neighbours_Å": {"H–N": 1.02, "C–H": 1.08, "C–O": 1.22, "C–N": 1.33, "C–C": 1.39, "C–Br": 1.91}, "neighbours": {"C1": "2 O at 1.22 and 1.35 Å and 1 C at 1.45 Å", "C2 and C12": "3 C at 1.40 to 1.50 Å", "C3": "1 N at 1.33 Å, 1 O at 1.33 Å and 1 C at 1.42 Å", "C4 and C5": "3 H at 1.09 Å and 1 O at 1.43 to 1.44 Å", "C6, C7, C10 and C13": "1 H at 1.08 to 1.09 Å and 2 C at 1.39 to 1.40 Å (C–C–C 119 to 121°)", "C8": "1 N at 1.34 Å and 2 C at 1.40 and 1.49 Å", "C9": "2 H at 1.09 Å (106° apart) and 2 C at 1.49 and 1.50 Å (C–C–C 116°)", "C11": "2 C at 1.39 and 1.40 Å (122° apart) and 1 Br at 1.91 Å", "H1, H2, H3, H4, H5, H6, H7, H8, H9, H10, H11 and H12": "1 C at 1.08 to 1.09 Å", "H13": "1 N at 1.02 Å, facing 1 N at 2.09 Å (N–H···N 136°)", "O1 and O2": "2 C at 1.33 to 1.44 Å (115° apart)", "O3": "1 C at 1.22 Å", "N1": "1 C at 1.33 Å and 1 N at 1.37 Å (C–N–N 104°)", "N2": "1 H at 1.02 Å, 1 C at 1.34 Å and 1 N at 1.37 Å (C–N–N 114°)", "Br": "1 C at 1.91 Å"}, "lowest_mixture_of_other_formulas": [{"formula": "C", "share_of_atoms": 0.406}, {"formula": "NH3·H2O", "space_group": "Pbca", "share_of_atoms": 0.219, "formation_energy_eV_per_atom": -0.675}, {"formula": "H2O", "space_group": "R-3", "share_of_atoms": 0.188, "formation_energy_eV_per_atom": -1.067, "structure_is_from": "the Materials Project"}, {"formula": "NH4Br", "space_group": "P-43m", "share_of_atoms": 0.188, "formation_energy_eV_per_atom": -0.6, "structure_is_from": "the Materials Project"}], "energy_above_that_mixture_meV_per_atom": 273}, "measured": ["Measured at 113 K: a = 8.296 Å, b = 8.793 Å, c = 10.130 Å, α = 100.06°, β = 106.02° and γ = 108.47° (Yang et al., Organic letters, 2016; COD 1555766). The relaxed volume is 3.7% smaller. In the measured cell, the relaxed fractional coordinates put every atom but H within 0.09 Å of its measured place, and every H within 0.21 Å. A measured place of H is often rough, above all where it was found with X-rays, which hardly see H and put it too near the atom that it is bonded to."], "notes_on_the_results": {"notes": ["DFT reaches this structure both by itself and after a learned potential has taken the relaxation's first steps. No distortion of lower symmetry was looked for, except any that an order of spins or orbitals brings, so the crystal may be unstable against one.", "The strongest bonds, judged by their lengths, form separate C₁₃H₁₃O₃N₂Br groups, and the shortest contact between those is H–N at 2.09 Å. Between atoms other than H it is N–N at 2.91 Å.", "No moments survive from a start with parallel spins.", "The band gap is direct, at the zone-boundary point k = (−0.5, 0.5, 0.5). The valence bands are as high at a point near k = (0.33, −0.4, 0.33), to within 0.01 eV. Here k is in the reciprocal axes of the conventional cell."]}, "run_times": {"relaxation_and_ground_state": ["The learned potential PET-MAD, first guess at the structure, which DFT may not use (64 atoms): 51 s on 4 vCPUs (AMD EPYC).", "r²SCAN+rVV10 single point, 2 runs (64 atoms, spin-polarised): 13 s (12 k-points) and 13 s (18 k-points) on 16 vCPUs (AMD EPYC).", "r²SCAN+rVV10 relaxation, 3 runs (64 atoms): from 23 s (12 k-points, 15 steps) to 27 s (12 k-points, 13 steps) on 16 vCPUs (AMD EPYC), summing to 76 s.", "r²SCAN+rVV10 single point with band energies, 3 runs (64 atoms, 18 k-points): from 16 s (bands at 30 k-points) to 50 s (bands at 98 k-points) on 16 vCPUs, summing to 1.8 min.", "Together these used 59 vCPU-minutes."]}}